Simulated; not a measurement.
{"formula": "InCrF4", "space_group": "C2/c", "property": "orbital make-up of the electronic states", "method": {"name": "r²SCAN+U (U = 1 eV on Cr), with Löwdin's projections of the states", "program": "our DFT code", "known_error": "In our tests on eleven compounds of Cr to Ni, VASP's U, which acts on other orbitals than our DFT code's, gave the d states 1 to 9 points more of the valence edge, in one made the lowest empty state another band's, and moved the d states' centre up by up to 0.4 eV and the anion's p down by up to 0.6 in the five where those were compared, while another choice of orbitals often changes a share by 10 to 60% of itself."}, "notes": ["Our DFT code projects the states on free atoms' orbitals, made orthogonal by Löwdin's method, and our own script averages over energy, so counts and shares are approximate.", "A shell's centre is the mean energy of the middle 80% of its filled states, over all its element's atoms, and its marks are the means around their 10% and 90% points. Its count includes its share of the bonds, so a formally empty shell has one too.", "What a shell has below the lowest energy that is counted, as in the 2s bands of N, O and F, is left out, so its count can be short.", "Energies are from the valence-band top, and states are counted down to −12 eV, or −17 for In 5s. A shell may have gaps between its marks, so its centre is a mean and needn't be a level. Weight in a distant band can pull a mark far out, and the centre too.", "The U lowers the filled states of the shell that it acts on and raises the empty ones, so these figures depend on its size.", "The shares of the highest filled and the lowest empty state are means over any states that are degenerate with them. Those within 0.3 eV can differ, since a flatter band nearby can outweigh that state.", "The rest of the states lies in shells that aren't named, such as most elements' outer s, or in no orbital, as between the atoms. Most metals' empty p shells aren't projected on, so their neighbours' counts and shares take in part of that weight.", "These states are calculated without spin–orbit coupling, which would split In 5p.", "The remaining notes are on the crystal's structure and ground state.", "In our tests on five chlorides and bromides, the gap in r²SCAN with a U was up to 1.5 eV too narrow. We have tested no fluoride, whose gap may be several eV too narrow.", "r²SCAN+U can choose the wrong magnetic order, or give one to a crystal that really has none."], "values": {"filled_shells": {"In 5s": {"electrons_per_atom": 1.7, "centre_eV": -2.11, "lower_mark_eV": -6.6, "upper_mark_eV": -0.4}, "In 5p": {"electrons_per_atom": 0.6, "centre_eV": -4.3, "lower_mark_eV": -7.0, "upper_mark_eV": -1.2}, "Cr 3d": {"electrons_per_atom": 3.9, "centre_eV": -4.17, "lower_mark_eV": -7.4, "upper_mark_eV": -2.2}, "F 2p": {"electrons_per_atom": 5.6, "centre_eV": -5.74, "lower_mark_eV": -7.5, "upper_mark_eV": -4.1}}, "shares_within_0.3_eV_of_the_valence_band_top_percent": {"In 5s": 80, "F 2p": 12, "Cr 3d": 3, "In 5p": 3, "the rest": 1}, "shares_within_0.3_eV_of_the_conduction_band_bottom_percent": {"Cr 3d": 82, "F 2p": 9, "the rest": 9}, "shares_of_the_highest_filled_state_percent": {"In 5s": 87, "F 2p": 11, "In 5p": 1, "the rest": 1}, "shares_of_the_lowest_empty_state_percent": {"Cr 3d": 85, "F 2p": 6, "the rest": 9}}, "structure": {"cell": {"a": 13.374, "b": 5.002, "c": 5.362, "beta": 107.07}, "sites": [["In", "4e", 0, 0.2323, 0.25], ["Cr", "4c", 0.25, 0.25, 0], ["F", "8f", 0.1119, 0.3842, 0.9264], ["F", "8f", 0.2099, 0.05, 0.6774]], "relaxed_in": "r²SCAN+U (U = 1 eV on Cr)", "starting_structure": "a calculated one from the Alexandria database"}, "ground_state": {"method": "r²SCAN+U", "program": "our DFT code", "energy_above_hull_meV_per_atom": 0, "magnetic_order": "antiferromagnetic"}, "run_times": {"this_property": ["Our DFT code, r²SCAN+U single point with density of states (12 atoms, 180 k-points, 1,584-point k-mesh for the density of states, spin-polarised): 92 s on 16 vCPUs (AMD EPYC)."]}}